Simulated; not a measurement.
{"formula": "BaCoTeO5", "space_group": "C2/c", "property": "phonon spectrum", "method": {"name": "harmonic phonons by finite displacements in r²SCAN+U", "program": "Our DFT code for the forces and phonopy 4.13 for the interpolation, with our own scripts for the force constants and sums", "known_error": "In our tests of r²SCAN, 11 of 136 crystals with a measured structure had an imaginary mode, and in 7 crystals whose lowest mode was at 20i to 73i cm⁻¹, VASP's lay within 9 cm⁻¹ of it."}, "notes": ["The force constants are from frozen waves at 6 distinct wavevectors, on a superlattice that is at least 11 Å across.", "The LO–TO splitting is from Born charges and ε∞ found by perturbation theory in our DFT code with PBEsol+U, on the crystal as relaxed in PBEsol+U, with a U of 3.32 eV on Co, so the longitudinal modes and the highest frequency are less sure than the rest.", "The zone's boundary is listed only where a wave doubles the cell.", "A negative frequency is an imaginary one.", "Wavevectors q are in the reciprocal axes of the conventional cell. After ≡ comes the shortest equivalent one.", "The values leave out spin–orbit coupling.", "The remaining notes are on the crystal's structure and ground state.", "In our tests on oxides, the gap in r²SCAN with a U missed measured ones by 0.5 eV on average, and was about as often too wide as too narrow.", "r²SCAN+U can choose the wrong magnetic order, or give one to a crystal that really has none."], "caution": "Some of these results are doubtful; see the notes after them.", "structure": {"cell": {"a": 6.959, "b": 9.649, "c": 7.454, "beta": 112.23}, "sites": [["Ba", "4e", 0, 0.3367, 0.25], ["Co", "4e", 0, 0.6924, 0.25], ["Te", "4a", 0, 0, 0], ["O", "4e", 0, 0.0605, 0.25], ["O", "8f", 0.0912, 0.1843, 0.5873], ["O", "8f", 0.2154, 0.4389, 0.9225]], "relaxed_in": "r²SCAN+U (U = 2.3 eV on Co)", "starting_structure": "a calculated one from the Alexandria database"}, "values": {"has_imaginary_modes": true, "most_imaginary_frequency_cm-1": -20, "most_imaginary_at": "Γ", "highest_frequency_cm-1": 776, "optical_frequencies_at_gamma_cm-1": [-20, 56, 57, 113, 122, 132, 138, 161, 178, 182, 184, 193, 210, 218, 221, 232, 238, 242, 276, 277, 304, 335, 335, 340, 360, 365, 370, 382, 416, 430, 439, 452, 465, 466, 504, 559, 567, 594, 598, 610, 621, 690, 693, 703, 773], "frequencies_at_zone_boundary_cm-1": {"q = (1/2, 1/2, 1/2)": [14, 52, 71, 85, 97, 104, 113, 116, 132, 150, 151, 163, 174, 192, 194, 203, 208, 218, 226, 233, 251, 254, 319, 322, 331, 335, 345, 346, 367, 376, 383, 388, 439, 446, 465, 474, 492, 517, 561, 585, 603, 609, 631, 646, 684, 685, 758, 762], "q = (1/2, 1/2, 0)": [19, 43, 66, 85, 88, 92, 108, 110, 136, 136, 149, 167, 171, 179, 202, 208, 212, 221, 235, 240, 253, 279, 290, 298, 320, 330, 348, 359, 364, 379, 384, 396, 437, 444, 473, 475, 492, 506, 560, 597, 600, 619, 626, 647, 695, 701, 714, 773], "q = (1, 0, 0) ≡ (0, 1, 0)": [21, 22, 64, 86, 97, 103, 120, 120, 124, 151, 157, 170, 184, 189, 191, 195, 203, 210, 245, 246, 247, 275, 285, 303, 315, 318, 350, 356, 375, 375, 383, 402, 444, 453, 471, 480, 483, 519, 561, 596, 596, 620, 624, 673, 698, 703, 703, 770], "q = (0, 0, 1/2)": [41, 41, 75, 75, 84, 84, 115, 115, 142, 142, 166, 166, 184, 184, 194, 194, 215, 215, 229, 229, 256, 256, 318, 318, 344, 344, 356, 356, 371, 371, 414, 414, 437, 437, 447, 447, 492, 492, 565, 565, 602, 602, 639, 639, 686, 686, 770, 770], "q = (1, 0, 1/2) ≡ (0, 1, 1/2)": [52, 52, 89, 89, 99, 99, 131, 131, 137, 137, 152, 152, 170, 170, 202, 202, 223, 223, 234, 234, 251, 251, 320, 320, 336, 336, 344, 344, 363, 363, 386, 386, 450, 450, 472, 472, 490, 490, 588, 588, 610, 610, 640, 640, 684, 684, 758, 758]}, "dispersion_cm-1": {"(ζ, 0, 0)": {"ζ = 0": [-20, 0, 0, 0, 57, 58, 113, 123, 132, 138, 161, 178, 184, 193, 199, 217, 218, 221, 232, 238, 242, 277, 288, 304, 335, 335, 348, 360, 365, 371, 382, 416, 439, 452, 465, 466, 482, 504, 559, 567, 594, 610, 620, 683, 690, 693, 706, 773], "ζ = 1/6*": [-22, -3, 28, 55, 61, 63, 110, 117, 129, 141, 160, 177, 181, 196, 200, 204, 214, 226, 235, 237, 246, 277, 289, 303, 329, 335, 351, 358, 364, 373, 380, 412, 438, 448, 465, 476, 481, 503, 565, 568, 595, 609, 620, 682, 689, 695, 706, 773], "ζ = 1/2*": [21, 34, 64, 75, 84, 94, 111, 127, 134, 139, 149, 172, 172, 176, 196, 206, 207, 226, 230, 240, 255, 278, 292, 298, 319, 328, 356, 357, 363, 377, 381, 397, 434, 446, 472, 476, 496, 502, 577, 588, 600, 602, 623, 680, 687, 698, 707, 773], "ζ = 1": [21, 22, 64, 86, 97, 103, 120, 120, 124, 151, 157, 170, 184, 189, 191, 195, 203, 210, 245, 246, 247, 275, 285, 303, 315, 318, 350, 356, 375, 375, 383, 402, 444, 453, 471, 480, 483, 519, 561, 596, 596, 620, 624, 673, 698, 703, 703, 770]}, "(0, ζ, 0)": {"ζ = 0": [-20, 0, 0, 0, 56, 57, 113, 122, 132, 138, 161, 178, 182, 184, 197, 210, 218, 232, 232, 238, 254, 276, 277, 304, 335, 337, 340, 360, 370, 382, 387, 417, 430, 439, 461, 466, 497, 504, 559, 567, 594, 598, 621, 661, 693, 703, 714, 773], "ζ = 5/12*": [-40, 14, 47, 65, 81, 83, 113, 120, 132, 136, 158, 170, 177, 188, 200, 202, 210, 231, 235, 235, 257, 277, 281, 304, 324, 332, 343, 361, 370, 382, 384, 408, 434, 455, 462, 466, 492, 511, 560, 586, 595, 598, 622, 663, 697, 703, 711, 772], "ζ = 1/2*": [-38, 16, 52, 68, 86, 95, 114, 120, 130, 135, 158, 169, 176, 188, 198, 199, 210, 229, 236, 237, 257, 277, 282, 304, 320, 330, 344, 361, 370, 380, 385, 406, 435, 459, 461, 468, 491, 513, 560, 593, 595, 598, 622, 665, 697, 702, 710, 772], "ζ = 1": [21, 22, 64, 86, 97, 103, 120, 120, 124, 151, 157, 170, 184, 189, 191, 195, 203, 210, 245, 246, 247, 275, 285, 303, 315, 318, 350, 356, 375, 375, 383, 402, 444, 453, 471, 480, 483, 519, 561, 596, 596, 620, 624, 673, 698, 703, 703, 770]}, "(0, 0, ζ)": {"ζ = 0": [-20, 0, 0, 0, 57, 64, 113, 123, 132, 138, 161, 178, 184, 184, 193, 210, 218, 221, 232, 238, 242, 277, 304, 321, 335, 335, 360, 364, 365, 382, 404, 416, 437, 439, 452, 465, 466, 504, 559, 567, 594, 603, 610, 660, 690, 693, 751, 773], "ζ = 1/12*": [-23, 13, 23, 24, 58, 66, 111, 124, 131, 139, 161, 178, 182, 186, 192, 210, 216, 221, 232, 237, 242, 275, 306, 321, 334, 336, 360, 364, 365, 382, 405, 416, 438, 439, 451, 464, 468, 504, 560, 567, 595, 603, 611, 660, 690, 692, 752, 773], "ζ = 1/4*": [-8, 36, 57, 57, 69, 82, 101, 124, 132, 141, 163, 178, 180, 185, 189, 209, 211, 219, 233, 234, 243, 269, 312, 324, 330, 344, 358, 361, 366, 380, 408, 417, 438, 440, 443, 458, 478, 502, 562, 566, 598, 603, 617, 658, 687, 689, 759, 773], "ζ = 1/2": [41, 41, 75, 75, 84, 84, 115, 115, 142, 142, 166, 166, 184, 184, 194, 194, 215, 215, 229, 229, 256, 256, 318, 318, 344, 344, 356, 356, 371, 371, 414, 414, 437, 437, 447, 447, 492, 492, 565, 565, 602, 602, 639, 639, 686, 686, 770, 770]}}, "density_of_states": {"bin_width_cm-1": 40, "percent_of_modes": [2, 5, 7, 8, 8, 10, 5, 4, 9, 7, 3, 6, 4, 0, 5, 5, 3, 4, 1, 2], "percent_imaginary": 0.6}, "mean_frequency_cm-1": null, "zero_point_energy_meV_per_atom": null, "vibrational_entropy_J_per_K_mol_atoms": null, "isochoric_heat_capacity_J_per_K_mol_atoms": null}, "ground_state": {"method": "r²SCAN+U", "program": "our DFT code", "energy_above_hull_meV_per_atom": 32, "magnetic_order": "antiferromagnetic"}, "notes_on_the_results": {"notes": ["There are imaginary modes at 1 of the 6 wavevectors that were calculated. The lowest calculated mode is 20i cm⁻¹ at Γ. It has 52% of its kinetic energy on O, 29% on Ba and 20% on Co. O moves furthest. So the crystal would probably distort at 0 K, unless zero-point motion prevents it. Heat can make such a structure stable, which harmonic phonons can't show. The interpolation between the waves goes down to 42i cm⁻¹, which may be its own error.", "The optical frequencies at Γ are without the shift of the longitudinal modes, which takes none above the highest.", "The sums over the modes don't count as values, since they need every mode to be real. With every imaginary mode, which is 0.6% of all, taken as a real one of the same size, the sums over the zone give a mean frequency of 339 cm⁻¹, a zero-point energy of 63.0 meV per atom, and at 298 K an entropy of 22.0 and a heat capacity of 19.4 J/(K·mol of atoms). The lowest gap in the spectrum runs from 419 to 430 cm⁻¹.", "The forces are those of its calculated antiferromagnetic order at 0 K.", "The dispersion's lines are in the reciprocal axes of the conventional cell, and run from Γ up to the wave that doubles the primitive cell. A point with * is interpolated, which is least sure for the lowest branches, and can make a real mode imaginary. At ζ = 0 the longitudinal modes have their shift for that direction. A mode with * that lies below the lowest calculated one may be the interpolation's own error. Here the interpolation may well make the lowest modes too soft."]}, "run_times": {"this_property": ["Our DFT code, r²SCAN+U single point, 122 runs (spin-polarised): from 33 s (32 atoms, 64 k-points) to 1.8 min (64 atoms, 32 k-points) on 16 vCPUs (AMD EPYC), summing to 2.3 h.", "Our DFT code, PBEsol+U single point, 2 runs (32 atoms, 24 k-points, spin-polarised): 19 to 24 s each on 4 vCPUs (AMD EPYC).", "Our DFT code, PBEsol+U single point (32 atoms, 90 k-points, spin-polarised): 19 s on 16 vCPUs (AMD EPYC).", "Our DFT code, PBEsol+U search for the lowest filling of the orbitals (32 atoms, 8 k-points, spin-polarised, light settings): 78 s on 4 vCPUs (AMD EPYC).", "Our DFT code, PBEsol+U relaxation (32 atoms, 24 k-points, spin-polarised, 6 steps): 21 s on 16 vCPUs (AMD EPYC).", "Our DFT code, PBEsol+U single point with band energies, 2 runs (32 atoms, 90 k-points, spin-polarised): 26 s (bands at 20 k-points) and 57 s (bands at 80 k-points) on 16 vCPUs (AMD EPYC).", "Our DFT code, PBEsol+U DFPT permittivity and Born charges with their ground state (32 atoms, 48 k-points, further k-points of its own for the field's response, spin-polarised): 2.7 min on 16 vCPUs (AMD EPYC).", "phonopy, phonon spectrum and thermal properties from given force constants (16 atoms): 6 s on 4 vCPUs (AMD EPYC).", "phonopy, phonon density of states from given force constants (16 atoms): 3 s on 4 vCPUs (AMD EPYC).", "phonopy, phonon dispersion from given force constants (16 atoms): 2 s on 4 vCPUs (AMD EPYC).", "Together these used 38 vCPU-hours."]}}